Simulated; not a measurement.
{"formula": "RuO2", "space_group": "Pa-3", "property": "vacancy", "of": {"defect": "O vacancy", "charge": 0}, "method": {"name": "r²SCAN supercell, relaxed in a fixed cell", "program": "dft", "known_error": "In 25 pure metals the vacancy's energy was 0.3 eV from the measured one on average and up to 1.1 eV off, and O's in twelve oxides 0.8 eV and up to 1.9; no alloy or metallic compound was checked, and of magnetic compounds only two oxides, whose O vacancies were 0.3 and 0.9 eV too high."}, "notes": ["It is in an antiferromagnetic supercell of 96 atoms that repeats every 9.7 Å.", "In the compound the chemical potential of O is at most its element's, and wherever it is lower, the vacancy costs less by as much.", "The remaining notes are on the crystal's structure and ground state.", "A real form can lie above another if it is made at high pressure or temperature. DFT can also misrank two forms, as r²SCAN puts rutile above anatase, and hcp Co above bcc.", "Without a U, r²SCAN can turn an insulating oxide or halide with moments into a metal.", "r²SCAN can give a metal moments that are too large, or that the real one lacks, and can choose the wrong order."], "caution": "The crystal's structure or ground state is in some doubt; see the notes after the results.", "structure": {"cell": {"a": 4.848}, "sites": [["Ru", "4a", 0, 0, 0], ["O", "8c", 0.3503, 0.3503, 0.3503]], "relaxed_in": "r²SCAN", "starting_structure": "a calculated one from the Materials Project"}, "values": {"formation_energy_with_its_atom_put_in_its_element_eV": 3.77, "the_same_with_no_atom_moved_eV": 4.12, "element_as": "O₂ molecules", "change_of_net_moment_muB": 0.1}, "ground_state": {"method": "r²SCAN", "program": "dft", "energy_above_hull_meV_per_atom": 74, "magnetic_order": "antiferromagnetic"}, "notes_on_the_results": {"notes": ["Relaxing moves the nearest atoms: 3 Ru by 0.11 Å outwards on average.", "A learned potential (PET-OMat) gave DFT its first guess, and found no other low minimum by pushing the atoms around this vacancy.", "The remaining notes are on the crystal's structure and ground state.", "The crystal lies 74 meV per atom above another structure of this formula, a measured one (COD 9007541) in space group P4_2/mnm.", "The ground state leaves out spin–orbit coupling, which is strong on Ru, and can change or remove the moments, and with them the order and any gap."]}, "run_times": {"this_property": ["The learned potential PET-OMat, relaxations of a supercell with a vacancy (95 atoms, 1 defect position): 39 s on 16 vCPUs (Intel Xeon).", "r²SCAN relaxation in a fixed cell, 2 runs (3×3×3 k-mesh, spin-polarised): 4.9 min (96 atoms, 4 steps) and 7.3 min (95 atoms, 5 steps) on 16 vCPUs (AMD EPYC).", "r²SCAN single point, 3 runs (spin-polarised): from 13 s (12 atoms, 216 k-points) to 6.5 min (95 atoms, 3×3×3 k-mesh) on 16 vCPUs (AMD EPYC), summing to 7.7 min.", "r²SCAN single point (95 atoms, 192 k-points, spin-polarised): 21 min on 32 vCPUs (AMD EPYC).", "Together these used 17 vCPU-hours.", "Its runs, timed or not, include those on the perfect crystal, but not any shared ones behind its element's energy."]}}